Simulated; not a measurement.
{"formula": "LaTiIr2Al", "space_group": "I-4m2", "property": "orbital make-up of the electronic states", "method": {"name": "r²SCAN, with Löwdin's projections of the states", "program": "our DFT code", "known_error": "In our tests on 61 crystals, our DFT code and VASP agreed within 0.05 eV on a centre and 1 point on a share nine times in ten, but another choice of orbitals often changes a share by 10 to 60% of itself, and typically moves a centre by 0.1 eV, or by 0.3 for an early metal's d and 0.7 for a metal's p."}, "notes": ["Our DFT code projects the states on free atoms' orbitals, made orthogonal by Löwdin's method, and our own script averages over energy, so counts and shares are approximate.", "A shell's centre is the mean energy of the middle 80% of its filled states, over all its element's atoms, and its marks are the means around their 10% and 90% points. Its count includes its share of the bonds, so a formally empty shell has one too.", "Energies are from the Fermi level, and states are counted down to −12 eV, or −17 for La 5d, Ti 3d and Al 3p. A shell may have gaps between its marks, so its centre is a mean and needn't be a level. Weight in a distant band can pull a mark far out, and the centre too.", "Densities of states are of both spins, and are converged to about 5%, except beside narrow peaks and in dips. Those at the Fermi level are averaged over about 0.1 eV, so beside a steep edge they take in its tail.", "The rest of the states lies in shells that aren't named, such as most elements' outer s, or in no orbital, as between the atoms. Most metals' empty p shells aren't projected on, so their neighbours' counts and shares take in part of that weight.", "The d shell of La is wide enough to take in part of the neighbours' states, so its weight in the filled states and at the Fermi level can be too high.", "The f shell of La is empty in the free atom, so its count is mixed in from other states, and its weight in the filled states and at the Fermi level depends much on the projection.", "These states are calculated without spin–orbit coupling, which would split Ir 5d."], "values": {"filled_shells": {"La 5d": {"electrons_per_atom": 2.1, "centre_eV": -2.86, "lower_mark_eV": -5.5, "upper_mark_eV": -0.3}, "La 4f": {"electrons_per_atom": 0.2, "centre_eV": -2.32, "lower_mark_eV": -4.1, "upper_mark_eV": -0.3}, "Ti 3d": {"electrons_per_atom": 2.8, "centre_eV": -2.44, "lower_mark_eV": -4.5, "upper_mark_eV": -0.3}, "Ir 5d": {"electrons_per_atom": 8.1, "centre_eV": -3.14, "lower_mark_eV": -4.4, "upper_mark_eV": -1.9}, "Al 3p": {"electrons_per_atom": 2.1, "centre_eV": -3.53, "lower_mark_eV": -5.5, "upper_mark_eV": -0.7}}, "states_at_the_fermi_level_per_eV_per_atom": 0.71, "mean_states_per_eV_per_atom_in_ranges_from_the_fermi_level": {"−1.5 to 0 eV": 0.49, "−0.3 to 0 eV": 0.61, "0 to 0.3 eV": 0.98, "0 to 1.5 eV": 0.78}, "shares_at_the_fermi_level_percent": {"Ti 3d": 27, "La 5d": 22, "Ir 5d": 18, "Al 3p": 15, "La 4f": 3, "the rest": 15}, "states_at_the_fermi_level_per_eV_per_atom_of_its_element": {"La 5d": 0.79, "La 4f": 0.091, "Ti 3d": 0.98, "Ir 5d": 0.33, "Al 3p": 0.53}}, "structure": {"cell": {"a": 4.105, "c": 11.498}, "sites": [["La", "2a", 0, 0, 0], ["Ti", "2c", 0, 0.5, 0.25], ["Ir", "4e", 0, 0, 0.382], ["Al", "2d", 0, 0.5, 0.75]], "relaxed_in": "r²SCAN", "starting_structure": "a calculated one from the Alexandria database"}, "ground_state": {"method": "r²SCAN", "program": "our DFT code", "energy_above_hull_meV_per_atom": 0, "magnetic_order": "none"}, "notes_on_the_results": {"notes": ["Within 1.5 eV of the Fermi level the density of states, per eV and atom and averaged over about 0.1 eV, is highest (1.15) at +0.25 eV. It stays above half of that from −0.18 to +0.88 eV. Within 1.5 eV of the Fermi level it is lowest (0.33) at the lower end of that range."]}, "run_times": {"this_property": ["Our DFT code, r²SCAN single point with density of states (5 atoms, 9×9×9 k-mesh, 17×17×17 k-mesh for the density of states): 47 s on 4 vCPUs (AMD EPYC)."]}}